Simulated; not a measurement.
{"formula": "PdSn4S3", "space_group": "Pm", "property": "relaxed structure and formation energy", "method": {"name": "r²SCAN+rVV10", "program": "dft", "known_error": "On layered crystals in our tests, it missed measured formation enthalpies by 0.08 eV per atom and volumes by 1.9% on average. Its competing phases and elements may have used any of our builds. Put on one zero, their energies agreed within 0.13 meV per atom in nine of ten, but about one magnetic run in fifty ended in another state."}, "notes": ["The values with spin–orbit coupling rest on a further run, with no atom moved. All the others leave it out.", "The hull is built from a list of measured and predicted phases of these elements, in the same method. Most of those were relaxed by a learned potential and then loosely by DFT, which in a few left the potential's cell as it was.", "In our tests the cohesive energies of 22 transition metals missed by 0.4 eV per atom on average, and a compound carries its elements' errors in proportion.", "The states at the Fermi level are averaged over about 0.1 eV.", "A label such as Sn1 counts that element's sites, in the structure's order.", "The formation energy is relative to fcc Pd (ferromagnetic in r²SCAN+rVV10, unlike the real metal; the moments lower that metal by about 10 meV per Pd atom), grey Sn and orthorhombic S₈.", "Our list of phases has no other structure of this formula, so none was compared."], "structure": {"cell": {"a": 4.097, "b": 3.881, "c": 11.71, "beta": 101.04}, "sites": [["Pd", "1a", 0, 0, 0], ["Sn", "1a", 0.146, 0, 0.2334], ["Sn", "1a", 0.8175, 0, 0.765], ["Sn", "1b", 0.1858, 0.5, 0.4969], ["Sn", "1b", 0.5079, 0.5, 0.0213], ["S", "1a", 0.7698, 0, 0.5434], ["S", "1b", 0.3684, 0.5, 0.7275], ["S", "1b", 0.6097, 0.5, 0.2469]], "relaxed_in": "r²SCAN+rVV10", "before_relaxation": {"source": "a calculated one from the Open Quantum Materials Database", "space_group": "Pm", "cell": {"a": 4.048, "b": 4, "c": 11.848, "beta": 98.98}, "sites": [["Pd", "1a", 0, 0, 0], ["Sn", "1a", 0.1177, 0, 0.2332], ["Sn", "1a", 0.8517, 0, 0.764], ["Sn", "1b", 0.2402, 0.5, 0.5027], ["Sn", "1b", 0.5117, 0.5, 0.0224], ["S", "1a", 0.7331, 0, 0.5427], ["S", "1b", 0.3153, 0.5, 0.7304], ["S", "1b", 0.618, 0.5, 0.2459]]}}, "values": {"formation_energy_eV_per_atom": -0.438, "energy_above_hull_meV_per_atom": 87, "cohesive_energy_eV_per_atom": 3.88, "band_gap_eV": 0.0, "states_at_fermi_level_per_eV_per_atom": 0.16, "unenhanced_sommerfeld_coefficient_mJ_per_K2_per_mol_of_atoms": 0.37, "density_g_per_cm3": 6.16, "volume_Å3_per_atom": 22.84, "magnetic_order": "none", "formation_energy_with_spin_orbit_eV_per_atom": -0.428, "band_gap_with_spin_orbit_eV": 0.0, "states_at_fermi_level_with_spin_orbit_per_eV_per_atom": 0.16, "dimensions_of_bonding": 2, "is_polar": true, "nearest_neighbours_Å": {"Sn–S": 2.57, "Pd–Sn": 2.68}, "neighbours": {"Pd": "6 Sn at 2.68 to 2.84 Å [octahedron, angles 84 to 98°]", "Sn1": "1 Pd at 2.68 Å and 4 S (2 at 2.70 and 2 at 2.96 Å) [SnS₄, all to one side, with angles of 82, 92, 93 and 172°]", "Sn2": "5 S (1 at 2.57, 2 at 2.65 and 2 at 3.07 Å) and 1 Pd at 2.71 Å", "Sn3": "5 S (1 at 2.66, 2 at 2.71 and 2 at 3.05 Å) [1 more S at 3.39 Å]", "Sn4": "1 S at 2.59 Å and 4 Pd (2 at 2.82 and 2 at 2.84 Å)", "S1 and S2": "5 Sn (3 at 2.57 to 2.71 and 2 at 3.05 to 3.07 Å)", "S3": "5 Sn (1 at 2.59, 2 at 2.70 and 2 at 2.96 Å)"}, "shortest_distances_of_other_pairs_Å": {"Sn–Sn": 3.62, "Pd–Pd": 3.88}, "lowest_mixture_of_other_formulas": [{"formula": "SnS", "space_group": "Pnma", "share_of_atoms": 0.75, "formation_energy_eV_per_atom": -0.522, "structure_is_from": "the Materials Project"}, {"formula": "PdSn", "space_group": "Pnma", "share_of_atoms": 0.25, "formation_energy_eV_per_atom": -0.533, "structure_is_from": "the Materials Project"}], "energy_above_that_mixture_meV_per_atom": 87}, "notes_on_the_results": {"notes": ["DFT reaches this structure both by itself and after a learned potential has taken the relaxation's first steps. No distortion of lower symmetry was looked for, except any that an order of spins or orbitals brings, so the crystal may be unstable against one.", "Through its 4 S, Sn1 shares edges with 4 Sn, and corners with 8 Sn (Sn–S–Sn 86 to 172°). Through their 5 S, Sn2 and Sn3 each share edges with 8 Sn, and corners with 4 Sn (Sn–S–Sn 158 to 161°). Through its 1 S, Sn4 shares corners with 4 Sn (Sn–S–Sn 86 to 88°). That count leaves out Pd.", "The strongest bonds, judged by their lengths, form layers, and the shortest contact between those is Sn–S at 3.39 Å.", "No moments survive from a start with parallel spins.", "Its electrons could fill whole bands, but these overlap the next by at least 1.16 eV."]}, "run_times": {"relaxation_and_ground_state": ["The learned potential PET-MAD, first guess at the structure, which DFT may not use (8 atoms): 15 s on 4 vCPUs (AMD EPYC).", "r²SCAN+rVV10 single point, 3 runs (8 atoms): from 13 s (168 k-points, light settings) to 19 s (48 k-points, spin-polarised) on 4 vCPUs (AMD EPYC), summing to 50 s.", "r²SCAN+rVV10 single point (8 atoms, 168 k-points, spin-polarised, light settings): 8 s on 16 vCPUs (Intel Xeon).", "r²SCAN+rVV10 relaxation, 4 runs (8 atoms): from 16 s (84 k-points, 11 steps) to 28 s (480 k-points, 6 steps) on 16 vCPUs (AMD EPYC), summing to 81 s.", "r²SCAN+rVV10 single point with band energies (8 atoms, 240 k-points, bands at 349 k-points): 16 s on 16 vCPUs (AMD EPYC).", "r²SCAN+rVV10 single point with density of states (8 atoms, 96 k-points, 768-point k-mesh for the density of states): 14 s on 16 vCPUs (AMD EPYC).", "r²SCAN+rVV10+SOC single point with density of states (8 atoms, 96 k-points, 768-point k-mesh for the density of states): 33 s on 16 vCPUs (AMD EPYC).", "Together these used 45 vCPU-minutes."]}}